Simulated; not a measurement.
{"material": "amorphous C₅₆B₄₄ at 2.501 g/cm³", "nominal_atomic_percent": {"B": 44.0, "C": 56.0}, "how_its_cells_were_made": "Learned potentials (NEPs) cooled 6 melts of about 100 atoms (starting temperature 3600 to 3900 K) at 7.8 to 34 K/ps, at the stated density. Of several coolings of each, the amorphous one of lowest energy was annealed by the learned potential PET-MAD. The amorphous ones were 6 from NEP89. VASP, in r²SCAN+rVV10 without spin, then relaxed each glass's atoms at 0 K. Springs hindered gas molecules from forming while it was hot. The density is an input. So fast a quench leaves far more dangling bonds than a real film has, and the composition may really crystallise or unmix.", "cell": "Number 3 of 6. One cell's values scatter about the glass's.", "atoms_in_the_cell": {"B": 44, "C": 56}, "structure": {"method": "A learned potential's quench, last relaxed in r²SCAN+rVV10 by our DFT code.", "cubic_cell_side_angstrom": 9.135, "positions_angstrom": {"B": [[1.07, 6.03, 5.06], [2.81, 1.81, 8.1], [2.59, 6.18, 7.69], [7.82, 5.0, 0.71], [8.65, 0.44, 1.79], [6.94, 8.19, 0.7], [4.28, 1.69, 3.53], [6.39, 1.8, 3.49], [8.25, 0.56, 4.36], [5.64, 6.38, 3.65], [0.57, 1.64, 6.51], [7.19, 2.35, 7.22], [4.28, 8.8, 5.16], [8.3, 5.77, 2.94], [2.74, 1.24, 5.45], [3.67, 2.43, 1.36], [2.04, 8.09, 0.13], [1.13, 3.64, 4.32], [7.71, 7.15, 7.3], [1.0, 4.32, 1.49], [5.89, 5.02, 7.8], [8.98, 6.42, 8.5], [2.19, 3.78, 2.96], [1.94, 2.25, 3.76], [3.6, 4.07, 8.6], [2.08, 3.22, 5.88], [3.11, 7.7, 4.37], [3.21, 5.93, 1.35], [5.52, 4.18, 3.09], [0.89, 0.29, 0.52], [5.77, 7.11, 6.76], [1.79, 5.45, 3.58], [2.64, 8.09, 2.64], [8.44, 8.97, 0.07], [1.52, 8.15, 7.21], [4.88, 7.83, 3.86], [8.86, 1.48, 8.77], [7.41, 1.12, 0.55], [6.47, 4.98, 5.25], [7.93, 3.29, 2.17], [8.23, 5.49, 7.07], [6.91, 8.81, 5.49], [0.47, 7.88, 3.41], [0.16, 3.73, 7.87]], "C": [[6.46, 1.86, 5.96], [7.94, 7.54, 8.85], [5.28, 4.75, 1.64], [0.4, 0.75, 5.24], [0.35, 8.71, 6.24], [6.14, 1.98, 0.28], [3.49, 4.18, 6.04], [2.14, 1.83, 6.71], [0.23, 5.04, 6.03], [8.18, 8.21, 6.28], [1.46, 3.05, 0.74], [6.85, 3.32, 3.35], [4.51, 0.35, 0.36], [5.41, 1.08, 2.54], [5.05, 3.63, 7.79], [5.45, 8.26, 0.17], [5.57, 8.06, 5.56], [1.62, 0.84, 4.36], [5.0, 1.59, 1.14], [8.3, 8.74, 3.04], [6.38, 5.61, 1.15], [0.36, 6.4, 3.7], [4.34, 5.13, 0.59], [3.54, 0.49, 8.44], [3.15, 7.54, 1.33], [8.7, 2.3, 7.48], [4.53, 8.28, 1.33], [3.04, 8.5, 7.74], [2.73, 6.19, 4.77], [5.08, 2.11, 5.84], [8.47, 4.85, 8.51], [8.43, 2.01, 1.37], [1.27, 4.2, 6.88], [2.67, 4.72, 7.29], [3.3, 2.64, 2.86], [5.44, 8.67, 2.6], [5.07, 7.21, 8.31], [6.15, 2.77, 8.3], [1.32, 6.92, 8.18], [8.67, 4.6, 1.96], [3.77, 5.2, 5.05], [6.95, 8.03, 2.33], [6.63, 5.76, 6.64], [4.2, 1.24, 5.03], [5.46, 5.9, 9.02], [2.77, 2.85, 0.15], [2.15, 5.16, 2.11], [4.59, 3.28, 6.48], [1.83, 8.67, 3.67], [7.52, 4.07, 4.55], [6.88, 6.52, 2.61], [6.93, 1.15, 4.77], [0.72, 1.82, 0.92], [8.87, 4.1, 4.92], [3.71, 7.25, 7.88], [5.13, 5.1, 4.38]]}}, "density": {"method": "It's an input.", "g_per_cm3": 2.5}, "pressure": {"method": "The static pressure at that density, in r²SCAN+rVV10 by our DFT code.", "known_error": "It was within 1.5 GPa of VASP's in 19 films. It depends on the quench, and isn't a prediction of a deposited film's stress.", "gpa": 1.4}, "thermal_conductivity": {"method": "Calculated by the harmonic theory of Allen and Feldman, in r²SCAN+rVV10 without spin, by our plane-wave PAW DFT code. That relaxed the cell's atoms again at its volume, to 0.003 eV/Å, and found its force constants by perturbation theory, at 500 eV and the k-point (¼, ¼, ¼). They were interpolated to 4×4×4 wavevectors. The long-ranged forces of the Born charges are left out in this cell, where the filled and empty levels at that k-point, which may be a defect's, lie within 0.5 eV, and the levels there are smeared by 0.05 eV. A mode's diffusivity sums its couplings to the others by the heat flux, and we gave that sum's delta function a Gaussian's standard deviation of 2.4 meV, which is four spacings of the lower half of the modes. The modes have Bose–Einstein statistics, and the structure is frozen at every temperature. Anharmonicity, the long free paths of sound waves, any electrons' heat and a film's interfaces are left out.", "known_error": "It failed its check, and can read far too low. For 17 films of silicon nitride, silicon and carbon at room temperature, it gave a median 0.7 of the measured value, and 0.4 to 1.0 for eight in ten. It told them apart no better than one constant does. Hydrogenated silicon came out at a third of the measured value, and a bulk diamond-like carbon at under a tenth. Three carbon films read 0.8 to 1.5 at room temperature, and 0.4 to 0.9 at 100 K.", "cautions": ["Some of these results are doubtful; see the notes after them."], "at_300_k_w_per_m_k": 1.84, "along_x_y_and_z_at_300_k_w_per_m_k": [2.06, 1.79, 1.66], "by_temperature_w_per_m_k": {"100 K": 0.482, "150 K": 0.877, "200 K": 1.25, "250 K": 1.58, "300 K": 1.84, "400 K": 2.21, "500 K": 2.44, "600 K": 2.6}, "notes_on_the_results": {"cautions": ["In this cell, halving or doubling the Gaussian changes the value at 300 K by 12%.", "In this cell, halving or doubling the Gaussian changes the value at 100 K by 36%."]}}, "run_times": ["r²SCAN+rVV10 relaxation, perturbation theory and Allen–Feldman sums in our DFT code (100 atoms): 278 s on 16 vCPUs (AMD EPYC)."]}